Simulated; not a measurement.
{"formula": "CsK2VCl6", "space_group": "R3", "property": "band gap", "method": {"name": "HSE06, without phonons or spin–orbit coupling", "program": "dft", "known_error": "In our tests on 44 magnetic insulators of 3d metals, HSE06 missed the measured gap, mostly an edge of absorption, by 0.7 eV on average, and was usually too wide."}, "notes": ["The least direct gap is taken within one spin.", "Excitations within a partly filled d shell can absorb light far below this gap.", "Coordinates of k are in the reciprocal axes of the conventional cell.", "The remaining notes are on the crystal's structure and ground state.", "r²SCAN+U+rVV10 can choose the wrong magnetic order, or give one to a crystal that really has none."], "caution": "The crystal's structure or ground state is in some doubt; see the notes after the results.", "values": {"band_gap_eV": 3.14, "gap_type": "indirect", "valence_top_at": "zone-boundary point k = (0.5, 0, 0.5)", "conduction_bottom_at": "Γ", "least_direct_gap_eV": 3.21, "least_direct_gap_at": "zone-boundary point k = (0.5, 0, 0.5)", "sizes_of_the_largest_moments_within_atomic_spheres_μB": {"V": 1.77}}, "structure": {"cell": {"a": 7.577, "c": 19.293}, "sites": [["Cs", "3a", 0, 0, 0], ["K", "3a", 0, 0, 0.2018], ["K", "3a", 0, 0, 0.7183], ["V", "3a", 0, 0, 0.5116], ["Cl", "9b", -0.0013, 0.7452, 0.5865], ["Cl", "9b", 0.076, 0.3938, 0.1098]], "relaxed_in": "r²SCAN+U+rVV10 (U = 1 eV on V)", "starting_structure": "a calculated one from the Alexandria database"}, "ground_state": {"method": "r²SCAN+U+rVV10", "program": "dft", "energy_above_hull_meV_per_atom": 84, "band_gap_eV": 1.66, "magnetic_order": "ferromagnetic", "kind_of_order_is_decided_in_this_method": false}, "notes_on_the_results": {"notes": ["Both edges belong to the majority spin.", "The remaining notes are on the crystal's structure and ground state.", "The magnetic order is undecided, since the lowest states are too close to rank with confidence. The spins lie 7.6 Å or more apart and hardly couple, so they would be paramagnetic at all but the lowest temperatures.", "The gap depends on the order: in r²SCAN+U+rVV10 and on the same k-points, another state, with opposed spins and no net moment, has a gap that is 0.05 eV wider."]}, "run_times": {"this_property": ["HSE06 single point with band energies (10 atoms, 3×3×3 k-mesh, bands at 3 k-points, spin-polarised): 75 s on 16 vCPUs (Intel Xeon)."]}}